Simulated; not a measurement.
{"formula": "BeIn2Br4", "space_group": "P2_1/m", "property": "electric field gradients and quadrupole couplings", "method": {"name": "r²SCAN+rVV10", "program": "dft", "known_error": "In our tests on 74 crystals, 83 quadrupole couplings of various elements lay typically 10% from the measured ones, and within 25% four times in five, though small ones can be far off."}, "notes": ["The gradients are for atoms at rest. Vzz is the tensor's principal value of largest size. A coupling is the size of eQVzz/h, for the isotope's tabulated quadrupole moment Q (Stone, IAEA, INDC(NDS)-0833, 2021). A site's number counts its element's sites in the structure's order.", "Spin–orbit coupling is left out, which can move the gradients at and beside In. In our tests it moved some heavy elements' by next to nothing, and Bi's in Bi₂Se₃ by over half.", "The remaining notes are on the crystal's structure and ground state.", "The gap of a halide in r²SCAN+rVV10 is typically 25 to 35% too narrow, by our tests."], "caution": "Some of these results are doubtful; see the notes after them.", "values": {"sites": {"Be": {"Vzz_1e21_V_per_m2": -0.024, "asymmetry": 0.64, "isotope": "9Be", "quadrupole_coupling_size_MHz": 0.03, "highest_NQR_line_MHz": 0.016}, "In1": {"Vzz_1e21_V_per_m2": 0.43, "asymmetry": 0.4, "isotope": "115In", "quadrupole_coupling_size_MHz": 8.09, "highest_NQR_line_MHz": 1.33}, "In2": {"Vzz_1e21_V_per_m2": 3.7, "asymmetry": 0.97, "isotope": "115In", "quadrupole_coupling_size_MHz": 69.0, "highest_NQR_line_MHz": 10.6}, "Br1": {"Vzz_1e21_V_per_m2": 15.5, "asymmetry": 0.34, "Vzz_axis": "towards a neighbouring Be", "isotope": "79Br", "quadrupole_coupling_size_MHz": 115, "highest_NQR_line_MHz": 58.8}, "Br2": {"Vzz_1e21_V_per_m2": 16.7, "asymmetry": 0.05, "Vzz_axis": "towards a neighbouring Be", "isotope": "79Br", "quadrupole_coupling_size_MHz": 124, "highest_NQR_line_MHz": 62.2}, "Br3": {"Vzz_1e21_V_per_m2": 11.0, "asymmetry": 0.18, "Vzz_axis": "towards a neighbouring Be", "isotope": "79Br", "quadrupole_coupling_size_MHz": 82.3, "highest_NQR_line_MHz": 41.4}}}, "structure": {"cell": {"a": 6.686, "b": 7.037, "c": 9.366, "beta": 110.11}, "sites": [["Be", "2e", 0.1835, 0.25, 0.2757], ["In", "2e", 0.6989, 0.25, 0.9115], ["In", "2e", 0.7932, 0.25, 0.4662], ["Br", "2e", 0.3447, 0.25, 0.5245], ["Br", "2e", 0.4126, 0.25, 0.1571], ["Br", "4f", 0.0251, 0.5024, 0.7921]], "relaxed_in": "r²SCAN+rVV10", "starting_structure": "a guess, made by putting other elements into another crystal's structure, and relaxing or resizing it with learned potentials"}, "ground_state": {"method": "r²SCAN+rVV10", "program": "dft", "energy_above_hull_meV_per_atom": 0, "magnetic_order": "none"}, "notes_on_the_results": {"notes": ["By Löwdin's projections, Br1's p orbital along the axis of Vzz holds 1.65 electrons, and the two across it 1.82 each on average; Br2's p orbital along the axis of Vzz holds 1.64 electrons, and the two across it 1.83 each on average; Br3's p orbital along the axis of Vzz holds 1.67 electrons, and the two across it 1.80 each on average. These counts move charge from anions to cations, so they compare only between sites with like neighbours, and to about 0.03 electron. In our tests an imbalance of under 0.2 electron followed the gradient poorly.", "Where the asymmetry is near 1, Vzz's sign and axis say little.", "The remaining notes are on the crystal's structure and ground state.", "The crystal's relaxation began in space group P2_1 with 14 atoms in the primitive cell, and ended within 0.03 Å of the higher symmetry of space group P2_1/m."]}, "run_times": {"this_property": ["r²SCAN+rVV10 single point with electric field gradients (14 atoms, 96 k-points): 10 s on 16 vCPUs (AMD EPYC).", "r²SCAN+rVV10 single point (14 atoms, 96 k-points): 19 s on 16 vCPUs (Intel Xeon).", "Together these used 7.7 vCPU-minutes."]}}